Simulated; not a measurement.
{"formula": "SrTaO2N", "space_group": "Cc", "property": "elastic stiffness", "method": {"name": "r²SCAN, from the stresses under strains of about 1% with the atoms relaxed, at 0 K", "program": "dft", "known_error": "In our tests of r²SCAN on semiconductors and insulators without moments, the bulk modulus was typically 6% from the measured one (167 crystals), and the shear modulus 4%, mostly too high (57)."}, "notes": ["The constants are the independent ones, in Voigt's notation, with x along a and y in the plane of a and b.", "The first three moduli are a polycrystal's, as Hill's means of Reuss's and Voigt's bounds, and they give the sound speeds and the Debye temperature. The hydrostatic bulk modulus is a single crystal's, in the limit of zero pressure. The minimum conductivity is Cahill's estimate of what vibrations alone would carry in the same solid fully disordered, at high temperature, and isn't the crystal's.", "An elastically stable crystal can still have unstable vibrations.", "The values leave out spin–orbit coupling.", "The remaining notes are on the crystal's structure and ground state.", "The gap in r²SCAN is typically 20 to 30% too narrow, by our tests."], "caution": "Some of these results are doubtful; see the notes after them.", "values": {"bulk_modulus_GPa": 156, "shear_modulus_GPa": 81.2, "young_modulus_GPa": 208, "poisson_ratio": 0.28, "elastically_stable": true, "elastic_constants_GPa": {"C11": 331, "C12": 91.1, "C13": 89.8, "C22": 317, "C23": 71.9, "C33": 275, "C44": 63.9, "C55": 107, "C66": 74.8, "C15": 18.0, "C25": 24.8, "C35": 22.5, "C46": 41.4}, "density_g_per_cm3": 7.94, "hydrostatic_bulk_modulus_GPa": 153, "bulk_modulus_bounds_GPa": [153, 159], "shear_modulus_bounds_GPa": [68.6, 93.8], "universal_anisotropy_index": 1.9, "bulk_over_shear_modulus": 1.92, "young_moduli_along_x_y_z_GPa": [286, 281, 241], "linear_compressibilities_along_x_y_z_per_TPa": [1.8, 2.15, 2.6], "longitudinal_sound_speed_km_per_s": 5.77, "transverse_sound_speed_km_per_s": 3.2, "mean_sound_speed_km_per_s": 3.56, "debye_temperature_K": 449, "minimum_lattice_thermal_conductivity_W_per_m_K": 1.2}, "structure": {"cell": {"a": 9.792, "b": 5.763, "c": 5.744, "beta": 125.68}, "sites": [["Sr", "4a", 0, 0.2493, 0], ["Ta", "4a", 0.2479, 0.2666, 0.7511], ["O", "4a", 0.2151, 0.0046, 0.4352], ["O", "4a", 0.4929, 0.1993, 0.971], ["N", "4a", 0.267, 0.4959, 0.0048]], "relaxed_in": "r²SCAN", "starting_structure": "a calculated one from the Open Quantum Materials Database"}, "ground_state": {"method": "r²SCAN", "program": "dft", "energy_above_hull_meV_per_atom": 0, "magnetic_order": "none"}, "notes_on_the_results": {"notes": ["The crystal is so anisotropic that its polycrystal's shear modulus, and what follows from that, is only a rough guide.", "The remaining notes are on the crystal's structure and ground state.", "The crystal's relaxation began in space group P1 with 10 atoms in the primitive cell, and ended within 0.03 Å of the higher symmetry of space group Cc."]}, "run_times": {"this_property": ["r²SCAN relaxation in a fixed cell for the elastic constants, 13 runs (10 atoms, 5×5×5 k-mesh): from 9 s (4 steps) to 20 s (7 steps) on 16 vCPUs (AMD EPYC), summing to 3.5 min."]}}